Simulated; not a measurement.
{"formula": "Sc3Ru2", "space_group": "I4/mmm", "property": "optical response and colour of a metal", "method": {"name": "r²SCAN", "program": "dft", "known_error": "In our tests on 21 metals, its reflectance near 633 nm missed the measured one by 4 percentage points in the median, but by 19 to 28 in copper, TiN and AuAl₂, and in an earlier test by 38 in VN."}, "notes": ["The spectrum is that of independent particles, without local fields or spin–orbit coupling. The free electrons' damping isn't calculated, but taken as 0.1 eV. The transitions between bands are smeared by 0.1 eV, and their lifetimes, which would smooth peaks and dips, are left out.", "A reflectance is a flat surface's at normal incidence, and the colour is that of its mirror reflection in daylight. They and ε are means over polarisations. The film is free-standing and has that mean ε, and the sunlight is AM1.5G. The sphere is far smaller than the wavelength, and a value for a range is a mean over photon energy. The dip is the lowest clear local minimum from 390 to 750 nm, and its place is only rough.", "The lowest plasmon is taken as the first energy at which ε₁ rises through zero with an ε₂ under 2, or under 5 if that zero is sharp. The strongest peak of energy loss can lie far higher. Over 8 eV ε₁ often grazes zero, so the plasmon can be many eV wide, and another zero could have counted. Its energy hasn't been tested against measurement."], "structure": {"cell": {"a": 3.239, "c": 17.466}, "sites": [["Sc", "2a", 0, 0, 0], ["Sc", "4e", 0, 0, 0.1757], ["Ru", "4e", 0, 0, 0.405]], "relaxed_in": "r²SCAN", "starting_structure": "a guess, made by putting other elements into another crystal's structure, and relaxing or resizing it with learned potentials"}, "values": {"unscreened_plasma_energy_of_free_electrons_eV": 4.39, "least_unscreened_plasma_energy_over_polarisations_eV": 4.11, "polarisation_of_plasmon_and_onset": "along c", "lowest_plasmon_eV": 12.35, "interband_onset_eV": null, "reflectance_percent": {"450 nm": 40, "550 nm": 46, "633 nm": 52, "650 nm": 53}, "permittivity_at_633_nm": {"ε1": 0.36, "ε2": 17}, "dip_in_reflectance": {"wavelength_nm": 420, "reflectance_percent": 39}, "interband_ε2": {"0.5 eV": 33, "0.75 eV": 22, "1 eV": 26, "1.25 eV": 27, "1.5 eV": 22, "2 eV": 16, "3 eV": 12, "5 eV": 12}, "colour_CIELAB": {"L*": 74, "a*": 3, "b*": 8, "C*": 8}, "sunlight_absorbed_by_an_opaque_piece_percent": 46, "daylight_through_a_10_nm_film_percent": 30, "width_of_hyperbolic_range_eV": 0.0, "absorption_of_a_small_sphere_in_water_um2_per_um3": {"400 to 700 nm": 15, "700 to 1350 nm": 5.5}, "mean_interband_ε2_from_800_to_2500_nm": 25}, "ground_state": {"method": "r²SCAN", "program": "dft", "energy_above_hull_meV_per_atom": 0, "magnetic_order": "none"}, "notes_on_the_results": {"notes": ["The free electrons' plasma energy is 4.39 eV (4.1 across c and 4.9 along c). The plasmon is given for light polarised along c, where the crystal conducts best. That polarisation's ε₁ first rises through zero at 2.45 eV, but with an ε₂ of 8.2 that is too damped to count as a plasmon. The lowest zero that is sharp, or has little loss, is the plasmon at 12.35 eV.", "Up to 8 eV, the mean ε₂ of the transitions between bands has a local peak of 21 at 3.8 eV. For light polarised along c, the ε₂ of the transitions between bands is already over 1 at 0.3 eV, the lowest energy that is looked at, so no onset is given. A clear window, in which it stays under 1 just above the plasmon, is looked for only where the plasmon lies under 5 eV.", "At 633 nm, by axis, ε is 3.8 + 18i across c and −6.5 + 14i along c. Depending on the polarisation, it reflects 49% across c and 59% along c, a contrast of 10 points.", "Between 0.5 and 5 eV, a small sphere of it in water absorbs with its most prominent peak at 2.53 eV, where its cross-section for each volume is 17 μm² per μm³ and ε is 0.96 + 7.4i for the polarisation that absorbs most. By 5 eV that cross-section has risen further, to 41. The sphere's plasmon needs ε₁ near −3.5 and a small ε₂.", "From 0.90 eV to 2.45 eV, ε₁ is negative for one polarisation and positive for another. But to count as hyperbolic it has to be larger in size than ε₂ in both, and no such range is 0.05 eV wide. Within that stretch it comes nearest at 1.21 eV, where ε is 7.1 + 25i across c and −9.6 + 33i along c."]}, "run_times": {"this_property": ["r²SCAN single point with independent-particle optics (5 atoms, 675 k-points, 53 empty bands): 7.1 min on 4 vCPUs (AMD EPYC)."]}}